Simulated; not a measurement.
{"formula": "La6Cu6O17", "space_group": "C2/m", "property": "electric field gradients and quadrupole couplings", "method": {"name": "r²SCAN", "program": "dft", "known_error": "In our tests on 74 crystals, 83 quadrupole couplings of various elements lay typically 10% from the measured ones, and within 25% four times in five, though small ones can be far off."}, "notes": ["The gradients are for atoms at rest. Vzz is the tensor's principal value of largest size. A coupling is the size of eQVzz/h, for the isotope's tabulated quadrupole moment Q (Stone, IAEA, INDC(NDS)-0833, 2021). A site's number counts its element's sites in the structure's order."], "caution": "Some of these results are doubtful; see the notes after them.", "structure": {"cell": {"a": 6.731, "b": 11.681, "c": 10.493, "beta": 97.13}, "sites": [["La", "4i", 0.4564, 0, 0.7606], ["La", "8j", 0.048, 0.1666, 0.26], ["Cu", "2a", 0, 0, 0], ["Cu", "2c", 0, 0, 0.5], ["Cu", "4e", 0.25, 0.25, 0], ["Cu", "4h", 0, 0.3374, 0.5], ["O", "2d", 0, 0.5, 0.5], ["O", "4g", 0, 0.1667, 0], ["O", "4h", 0, 0.1684, 0.5], ["O", "4i", 0.113, 0, 0.6668], ["O", "4i", 0.1884, 0, 0.1418], ["O", "8j", 0.0973, 0.3375, 0.6693], ["O", "8j", 0.1972, 0.3305, 0.1416]], "relaxed_in": "r²SCAN", "starting_structure": "a calculated one from the Materials Project"}, "values": {"sites": {"La1": {"Vzz_1e21_V_per_m2": 17.4, "asymmetry": 0.11, "isotope": "139La", "quadrupole_coupling_size_MHz": 86.5, "highest_NQR_line_MHz": 18.5}, "La2": {"Vzz_1e21_V_per_m2": 9.15, "asymmetry": 0.25, "isotope": "139La", "quadrupole_coupling_size_MHz": 45.6, "highest_NQR_line_MHz": 9.7}, "Cu1": {"Vzz_1e21_V_per_m2": -8.75, "asymmetry": 0.9, "Vzz_axis": "at 88° to its shortest bond (to O)", "isotope": "63Cu", "quadrupole_coupling_size_MHz": 46.6, "highest_NQR_line_MHz": 26.2}, "Cu2": {"Vzz_1e21_V_per_m2": -9.66, "asymmetry": 0.81, "Vzz_axis": "at 88° to its shortest bond (to O)", "isotope": "63Cu", "quadrupole_coupling_size_MHz": 51.4, "highest_NQR_line_MHz": 28.4}, "Cu3": {"Vzz_1e21_V_per_m2": -8.75, "asymmetry": 0.9, "Vzz_axis": "at 89° to its shortest bond (to O)", "isotope": "63Cu", "quadrupole_coupling_size_MHz": 46.5, "highest_NQR_line_MHz": 26.2}, "Cu4": {"Vzz_1e21_V_per_m2": -10.4, "asymmetry": 0.74, "Vzz_axis": "at 88° to its shortest bond (to O)", "isotope": "63Cu", "quadrupole_coupling_size_MHz": 55.5, "highest_NQR_line_MHz": 30.2}, "O1": {"Vzz_1e21_V_per_m2": 20.2, "asymmetry": 0.3, "isotope": "17O", "quadrupole_coupling_size_MHz": 12.5, "highest_NQR_line_MHz": 3.69}, "O2": {"Vzz_1e21_V_per_m2": -14.9, "asymmetry": 0.0, "isotope": "17O", "quadrupole_coupling_size_MHz": 9.22, "highest_NQR_line_MHz": 2.77}, "O3": {"Vzz_1e21_V_per_m2": 19.0, "asymmetry": 0.25, "isotope": "17O", "quadrupole_coupling_size_MHz": 11.7, "highest_NQR_line_MHz": 3.48}, "O4": {"Vzz_1e21_V_per_m2": 9.1, "asymmetry": 0.17, "isotope": "17O", "quadrupole_coupling_size_MHz": 5.63, "highest_NQR_line_MHz": 1.68}, "O5": {"Vzz_1e21_V_per_m2": 10.1, "asymmetry": 0.19, "isotope": "17O", "quadrupole_coupling_size_MHz": 6.28, "highest_NQR_line_MHz": 1.87}, "O6": {"Vzz_1e21_V_per_m2": 8.83, "asymmetry": 0.21, "isotope": "17O", "quadrupole_coupling_size_MHz": 5.46, "highest_NQR_line_MHz": 1.63}, "O7": {"Vzz_1e21_V_per_m2": 10.1, "asymmetry": 0.17, "isotope": "17O", "quadrupole_coupling_size_MHz": 6.26, "highest_NQR_line_MHz": 1.87}}}, "ground_state": {"method": "r²SCAN", "program": "dft", "energy_above_hull_meV_per_atom": 69, "magnetic_order": "none"}, "notes_on_the_results": {"notes": ["By Löwdin's projections, Cu1's d orbitals hold 9.22 electrons, and dxy + dx²−y² − (dxz + dyz)/2 − dz² is −0.61, with z along the axis of Vzz; Cu2's d orbitals hold 9.24 electrons, and dxy + dx²−y² − (dxz + dyz)/2 − dz² is −0.59, with z along the axis of Vzz; Cu4's d orbitals hold 9.23 electrons, and dxy + dx²−y² − (dxz + dyz)/2 − dz² is −0.61, with z along the axis of Vzz. These counts move charge from anions to cations, so they compare only between sites with like neighbours, and to about 0.03 electron. A positive imbalance makes Vzz more positive, but uneven p orbitals, which aren't counted, often outweigh it.", "At La1, La2, O1, O2, O3, O4, O5, O6 and O7, a coarser mesh of k-points may change the gradient by up to a quarter, or by 0.04 × 10²¹ V/m² where it is small.", "Where the asymmetry is near 1, Vzz's sign and axis say little.", "The remaining notes are on the crystal's structure and ground state.", "Learned potentials relaxed some other structures of this formula and put them higher, and DFT didn't calculate them, so one may still be lower.", "By the formula's charges, there are holes on its Cu or its anions, which r²SCAN may spread too far. So the real crystal may have moments or a gap, as most other salts with such holes do in our calculations."]}, "run_times": {"this_property": ["r²SCAN single point with electric field gradients, 2 runs (29 atoms): 20 s (144 k-points) and 27 s (320 k-points) on 16 vCPUs (AMD EPYC).", "r²SCAN single point (29 atoms, 240 k-points): 37 s on 16 vCPUs (AMD EPYC).", "Together these used 22 vCPU-minutes."]}}